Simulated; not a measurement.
{"formula": "C12H23N2P", "space_group": "Cmc2_1", "property": "band gap under pressure", "method": {"name": "r²SCAN+rVV10, from cells of slightly less and more volume with the shape and atoms relaxed, at 0 K", "program": "dft", "known_error": "In our tests of r²SCAN on nine mostly stiff crystals without moments, the gap's dE/d ln V was on average 1.0 eV from the measured one and its dE/dP 7 meV per GPa, though a soft crystal's error per GPa can be many times that."}, "notes": ["Its molecules, chains or layers are only weakly bound to one another, so the modulus, and any slope per GPa, is rough.", "The remaining notes are on the crystal's structure and ground state.", "In a crystal of molecules, the gap in r²SCAN+rVV10 was typically 35 to 45% narrower than by G₀W₀ in our tests."], "caution": "Some of these results are doubtful; see the notes after them.", "values": {"gap_slope_with_pressure_meV_per_GPa": -32.8, "gap_slope_with_log_volume_eV": 0.34, "least_direct_gap_slope_with_log_volume_eV": 0.34, "hydrostatic_bulk_modulus_GPa": 10.4}, "structure": {"cell": {"a": 10.674, "b": 12.198, "c": 10.099}, "sites": [["C", "4a", 0, 0.021, 0], ["C", "4a", 0, 0.057, 0.3997], ["C", "4a", 0, 0.168, 0.4222], ["C", "4a", 0, 0.2143, 0.5588], ["C", "8b", 0.1469, 0.4088, 0.2294], ["C", "8b", 0.1601, 0.3537, 0.0942], ["C", "8b", 0.1606, 0.4669, 0.713], ["C", "8b", 0.2511, 0.367, 0.3214], ["H", "4a", 0, 0.027, 0.2988], ["H", "4a", 0, 0.1487, 0.6317], ["H", "4a", 0, 0.1996, 0.2279], ["H", "8b", 0.0823, 0.2658, 0.5746], ["H", "8b", 0.0918, 0.3849, 0.0235], ["H", "8b", 0.098, 0.4362, 0.6361], ["H", "8b", 0.151, 0.2646, 0.0991], ["H", "8b", 0.1417, 0.4228, 0.8051], ["H", "8b", 0.158, 0.1143, 0.777], ["H", "8b", 0.2531, 0.3726, 0.054], ["H", "8b", 0.2458, 0.2783, 0.3357], ["H", "8b", 0.2478, 0.4066, 0.4184], ["H", "8b", 0.2568, 0.4477, 0.6829], ["P", "4a", 0, 0.3796, 0.3264], ["N", "4a", 0, 0.09, 0.0798], ["N", "4a", 0, 0.2378, 0.3181]], "relaxed_in": "r²SCAN+rVV10", "starting_structure": "a measured one from the Crystallography Open Database"}, "ground_state": {"method": "r²SCAN+rVV10", "program": "dft", "energy_above_hull_meV_per_atom": 119, "band_gap_eV": 3.79, "magnetic_order": "none"}, "notes_on_the_results": {"notes": ["With 2% less and more volume (steps of 0.02 in ln V), and the shape and atoms relaxed, the pressure changes by +0.23 and −0.19 GPa, which is a bulk modulus of 10.4 GPa. Each 1% of volume changes a by 0.40%, b by 0.21% and c by 0.39%.", "The r²SCAN+rVV10 gap changes by −7 meV when squeezed and by +7 meV when stretched, so dE/d ln V is 0.34 eV and dE/dP is −32.8 meV per GPa.", "The gap stays direct, so the least direct gap has nearly the same slope.", "Its elastic constants didn't settle whether the structure is mechanically stable, and these results are for it with its symmetry kept.", "A slope of under 1 eV in the volume is within the method's error, so even its sign is unsure.", "The remaining notes are on the crystal's structure and ground state.", "Its volume ends 7% smaller than in the measured structure from which it began. The calculation leaves out thermal and zero-point expansion."]}, "run_times": {"this_property": ["r²SCAN+rVV10 relaxation in a fixed cell, 8 runs (76 atoms, 60 k-points): from 41 s (2 steps) to 2.6 min (9 steps) on 16 vCPUs (Intel Xeon), summing to 10 min.", "r²SCAN+rVV10 single point with band energies, 3 runs (76 atoms, 16 k-points, bands at 12 k-points): 18 to 24 s each on 16 vCPUs (Intel Xeon), summing to 65 s.", "Together these used 3.0 vCPU-hours."]}}